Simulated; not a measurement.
{"formula": "Tl3UF7", "space_group": "Cm", "property": "Bader charges", "method": {"name": "r²SCAN+U (U = 1 eV on uranium), with Bader's analysis of the density", "program": "our DFT code", "known_error": "In our tests on over 100 crystals, our DFT code's and VASP's mean charges of an element differed by 0.01 e in the median, and by about 0.3 e at most, in perchlorates, where our DFT code's match a calculation with all the electrons."}, "notes": ["A Bader charge is not an oxidation state: in a salt it's usually smaller, and in an alloy it also counts how the atoms share the space.", "Our own script averages the atoms' charges, and gives any maximum of the density on a bond between two like atoms of a non-metal or metalloid to those atoms.", "The values leave out spin–orbit coupling.", "The remaining notes are on the crystal's structure and ground state.", "The ground state's moments on uranium are the spins alone, without the orbital moments that spin–orbit coupling brings. The real moments on uranium, and their order, may be quite different, or they may vanish.", "In our tests on UO₂, CeO₂ and CeF₃, the gap in r²SCAN+U was about 1 to 3 eV too narrow (against the measured gaps in Chen and Kaltsoyannis, J. Phys. Chem. C 126, 11426, 2022; Lukens et al., Chemical Science, 2023; and Itoh et al., Journal of Luminescence, 2009).", "With spin–orbit coupling a gap in r²SCAN+U is usually too narrow, so it needn't be nearer the real one than the gap without.", "r²SCAN+U can choose the wrong magnetic order, or give one to a crystal that really has none."], "caution": "The crystal's structure or ground state is in some doubt; see the notes after the results.", "structure": {"cell": {"a": 8.475, "b": 8.52, "c": 7.043, "beta": 117.89}, "sites": [["Tl", "2a", 0, 0, 0], ["Tl", "4b", 0.0129, 0.2447, 0.4789], ["U", "2a", 0.4629, 0, 0.9444], ["F", "2a", 0.1493, 0, 0.7623], ["F", "2a", 0.3701, 0, 0.1911], ["F", "2a", 0.6008, 0, 0.7414], ["F", "4b", 0.152, 0.3262, 0.1648], ["F", "4b", 0.3724, 0.2294, 0.7565]], "relaxed_in": "r²SCAN+U (U = 1 eV on uranium)", "starting_structure": "a calculated one from the Alexandria database"}, "values": {"mean_charges_e": {"Tl": 0.88, "U": 2.86, "F": -0.78}, "mean_basin_volumes_Å3": {"Tl": 30.5, "U": 16.9, "F": 16.0}}, "ground_state": {"method": "r²SCAN+U", "program": "our DFT code", "energy_above_hull_meV_per_atom": 20, "magnetic_order": "ferromagnetic", "kind_of_order_is_decided_in_this_method": false}, "repeats": [{"of": "Bader's analysis", "report": ["The program critic2 divided VASP's r²SCAN+U density of our DFT code's structure among the atoms by Bader's method.", "VASP can't search for the lowest filling of the f orbitals, so it was started from the one that our DFT code found, and kept that.", "Bader charges, in e, as each element's mean: Tl +0.88, U +2.86 and F −0.78."]}], "notes_on_the_results": {"notes": ["The remaining notes are on the crystal's structure and ground state.", "The magnetic order is undecided, since the lowest states are too close to rank with confidence.", "An order of the f orbitals strains the crystal by up to 0.9% and shifts atoms by up to 0.09 Å, which is averaged out in the structure that is given."]}, "run_times": {"this_property": ["Our DFT code, r²SCAN+U single point with Bader charges (11 atoms, 210 k-points, spin-polarised): 87 s on 16 vCPUs (AMD EPYC)."]}}